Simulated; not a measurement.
{"formula": "C14H11NO2", "space_group": "P-1", "property": "spin–orbit splittings at the band edges", "method": {"name": "r²SCAN with spin–orbit coupling", "program": "dft", "known_error": "In our tests on 11 semiconductors with no atom heavier than tellurium, r²SCAN's split-off energies were typically 5% under the measured ones (in Carrier and Wei, arXiv:cond-mat/0403409), while its gaps are usually too narrow, and its spin splittings have had only one test against measurement (Sakano et al., arXiv:1205.3005)."}, "notes": ["The bands, and so the gap, were made self-consistent with spin–orbit coupling, with no atom moved.", "The crystal has an inversion, which with time reversal keeps every level twofold, so no band's spins are split.", "Coordinates of k are in the reciprocal axes of the conventional cell.", "The remaining notes are on the crystal's structure and ground state.", "In a crystal of molecules, the gap in r²SCAN+rVV10 was typically 35 to 45% narrower than by G₀W₀ in our tests."], "values": {"r²SCAN_gap_without_the_coupling_eV": 2.78, "r²SCAN_gap_with_the_coupling_eV": 2.78, "valence_top_at": "Γ", "conduction_bottom_at": "zone-boundary point k = (0.5, 0.5, 0.5)", "valence_spin_splitting_meV": 0, "valence_spin_splitting_coefficient_α_eV_Å": 0, "conduction_spin_splitting_meV": 0, "conduction_spin_splitting_coefficient_α_eV_Å": 0}, "structure": {"cell": {"a": 5.248, "b": 9.162, "c": 10.655, "alpha": 74.97, "beta": 84.68, "gamma": 82.46}, "sites": [["C", "2i", 0.0103, 0.1499, 0.0748], ["C", "2i", 0.037, 0.7088, 0.8773], ["C", "2i", 0.0735, 0.3495, 0.708], ["C", "2i", 0.0885, 0.8031, 0.4577], ["C", "2i", 0.0986, 0.4605, 0.7776], ["C", "2i", 0.1012, 0.424, 0.2585], ["C", "2i", 0.1291, 0.1377, 0.6132], ["C", "2i", 0.1367, 0.2943, 0.2106], ["C", "2i", 0.1436, 0.5936, 0.3649], ["C", "2i", 0.212, 0.2122, 0.6974], ["C", "2i", 0.231, 0.6667, 0.4477], ["C", "2i", 0.2729, 0.0758, 0.1283], ["C", "2i", 0.2778, 0.4679, 0.8673], ["C", "2i", 0.3199, 0.1514, 0.2374], ["H", "2i", 0.0117, 0.1753, 0.9686], ["H", "2i", 0.1432, 0.9231, 0.8866], ["H", "2i", 0.1472, 0.8627, 0.5238], ["H", "2i", 0.2371, 0.0321, 0.602], ["H", "2i", 0.2761, 0.9527, 0.1634], ["H", "2i", 0.2749, 0.0793, 0.3343], ["H", "2i", 0.3529, 0.6073, 0.9834], ["H", "2i", 0.3815, 0.1679, 0.7517], ["H", "2i", 0.3986, 0.6212, 0.5033], ["H", "2i", 0.4223, 0.1006, 0.05], ["H", "2i", 0.5199, 0.1739, 0.2352], ["O", "2i", 0.25, 0.4551, 0.3443], ["O", "2i", 0.462, 0.3693, 0.9047], ["N", "2i", 0.2314, 0.5975, 0.9142]], "relaxed_in": "r²SCAN+rVV10", "starting_structure": "a measured one from the Crystallography Open Database"}, "ground_state": {"method": "r²SCAN+rVV10", "program": "dft", "energy_above_hull_meV_per_atom": 167, "magnetic_order": "none"}, "notes_on_the_results": {"notes": ["Without the coupling, neither edge is a threefold level that lies clear of the other bands, so no split-off energy is given.", "The remaining notes are on the crystal's structure and ground state.", "Its volume ends 7% smaller than in the measured structure from which it began. The calculation leaves out thermal and zero-point expansion."]}, "run_times": {"this_property": ["r²SCAN single point, 2 runs (56 atoms): 9 s (24 k-points) and 30 s (84 k-points) on 16 vCPUs (Intel Xeon).", "r²SCAN single point with band energies, 3 runs (56 atoms, 24 k-points): from 17 s (bands at 38 k-points) to 21 s (bands at 81 k-points) on 16 vCPUs (Intel Xeon), summing to 56 s.", "r²SCAN+SOC single point with band energies (56 atoms, 24 k-points, with a search for the band edges over many further k-points): 31 s on 16 vCPUs (Intel Xeon).", "Together these used 34 vCPU-minutes."]}}